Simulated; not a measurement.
{"formula": "Ba2SrFe2O6", "space_group": "I4/mmm", "property": "magnetic ordering temperature, exchange couplings and magnons", "method": {"name": "r²SCAN linear response, with a classical Monte Carlo", "program": "The DFT code and UppASD 6.0.2", "known_error": "On insulators it came within a fifth of the measured ordering temperature for 10 of 16 in our first test, but within a quarter for only 3 of 11 in a second, where it gave 0.5 to 5 times the measured one."}, "notes": ["The spins are turned slightly, with all the electrons free to relax, and the energy is mapped on E = −Σ J e·e over pairs of unit vectors, so a positive J favours parallel spins.", "The response is on a k-mesh of 75 points, with 232 empty bands and a smearing of 0.05 eV.", "The response leaves out the U with which the crystal was relaxed.", "The Curie–Weiss temperature is much rougher than an ordering temperature, and can have the wrong sign where couplings compete.", "A coupling's neighbours are the number of such pairs that an atom of its first site has, on average.", "With the same couplings, quantum spins S would have mean-field and Curie–Weiss temperatures (S + 1)/S times as large as these classical ones.", "For Cr, Mn, Fe and Ni, r²SCAN's couplings are about 1.1 to 1.7 times too strong (judging by Alaei et al., arXiv:2504.15764). Classical spins order too low, which partly hides that in the temperature.", "An element's sites are numbered as they come in the structure.", "The remaining notes are on the crystal's structure and ground state.", "In our tests on oxides, the gap in r²SCAN with a U missed measured ones by 0.5 eV on average, and was about as often too wide as too narrow.", "r²SCAN+U can choose the wrong magnetic order, or give one to a crystal that really has none."], "caution": "Some of these results are doubtful; see the notes after them.", "values": {"neel_temperature_K": 385, "mean_field_temperature_K": 746, "curie_weiss_temperature_K": -716, "model_keeps_the_order": true, "magnon_bandwidth_meV": 83, "fastest_magnon_speed_km_per_s": 35, "mean_spins_with_what_they_induce_μB": {"Fe": 4.71}, "chief_couplings": [{"pair": "Fe–Fe", "distance_Å": 3.97, "neighbours": 4, "spins": "opposed", "J_meV": -45.5}, {"pair": "Fe–Fe", "distance_Å": 4.05, "neighbours": 1, "spins": "opposed", "J_meV": -5.9}, {"pair": "Fe–Fe", "distance_Å": 5.62, "neighbours": 4, "spins": "parallel", "J_meV": 0.9}, {"pair": "Fe–Fe", "distance_Å": 6.94, "neighbours": 4, "spins": "half opposed", "J_meV": -0.16}]}, "structure": {"cell": {"a": 3.971, "c": 20.779}, "sites": [["Ba", "4e", 0, 0, 0.1789], ["Sr", "2a", 0, 0, 0], ["Fe", "4e", 0, 0, 0.4026], ["O", "4e", 0, 0, 0.3109], ["O", "8g", 0, 0.5, 0.0803]], "relaxed_in": "r²SCAN+U (U = 2.5 eV on Fe)", "starting_structure": "a calculated one from the Open Quantum Materials Database"}, "ground_state": {"method": "r²SCAN+U", "program": "dft", "energy_above_hull_meV_per_atom": 0, "magnetic_order": "antiferromagnetic"}, "notes_on_the_results": {"notes": ["In this calculation it is an insulator. The moment on O1 (0.21 μB) counts as induced, and not as a spin.", "All of one atom's couplings add up to: Fe +193 meV. In such a sum each counts as positive where it favours this order. The model fades them out between 7 and 14 Å, and each sum is of the faded ones, though the chief couplings are given whole. In the model, parallel spins lie 189 meV per spin above this order, with the structure held.", "In the model this order is stable against every small turn, so no spiral, canting or other order lies lower.", "In one direction its order has next to no stiffness, since its layers or chains are hardly coupled or since couplings cancel, and a lone layer or chain of such spins never quite orders. So the Monte Carlo's figure is only an estimate: the temperature at which the order spreads across the finite sample that was simulated, or across one of its layers. Whether and where the real crystal orders would depend on its anisotropy and on quantum fluctuations, which are left out.", "The magnons are from linear spin-wave theory without anisotropy. The long waves' speed in the slowest direction couldn't be settled."]}, "run_times": {"this_property": ["r²SCAN single point (22 atoms, 48 k-points, spin-polarised, light settings): 18 s on 4 vCPUs (AMD EPYC).", "r²SCAN single point with exchange couplings (22 atoms, 75 k-points, spin-polarised): 5.1 min on 16 vCPUs (AMD EPYC).", "UppASD, classical Heisenberg Monte Carlo temperature scan with the model's ground state and spin waves (4 spins and 274 couplings per cell, supercells of some thousands of spins): 54 s on 16 vCPUs (AMD EPYC).", "Together these used 97 vCPU-minutes."]}}